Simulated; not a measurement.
{"material": "amorphous Si₅₆Y₃₁B₁₃ oxide", "nominal_atomic_percent": {"B": 4.68, "O": 64.03, "Si": 20.14, "Y": 11.15}, "how_its_cells_were_made": "The learned potential PET-MAD-S 1.6 cooled 6 melts of about 100 atoms (starting temperature 3900 to 4300 K) at 110 to 120 K/ps, with its pressure corrected to DFT's, to 45% of their starting temperature, and then to 300 K in a few ps. VASP, in r²SCAN+rVV10 without spin, then relaxed each glass's atoms and volume at 0 K. Springs kept the hot anions from pairing. So fast a quench leaves more disorder than a real glass has, and the composition may really crystallise or unmix.", "cell": "Number 2 of 6. One cell's values scatter about the glass's.", "atoms_in_the_cell": {"B": 5, "O": 64, "Si": 20, "Y": 11}, "structure": {"method": "A learned potential's quench, last relaxed in r²SCAN+rVV10 by our DFT code.", "cubic_cell_side_angstrom": 10.895, "positions_angstrom": {"B": [[9.05, 3.2, 3.42], [1.89, 9.04, 10.87], [5.17, 4.57, 9.39], [7.04, 8.84, 7.1], [3.89, 7.2, 3.81]], "O": [[8.16, 2.56, 4.27], [10.25, 8.02, 7.78], [9.58, 1.08, 0.27], [5.26, 6.98, 10.05], [10.02, 10.51, 6.82], [8.19, 9.55, 0.08], [6.2, 7.77, 7.49], [0.08, 3.35, 0.09], [10.54, 5.76, 10.21], [3.28, 8.28, 3.11], [7.92, 3.62, 6.83], [10.17, 2.34, 6.03], [4.25, 4.44, 10.38], [1.78, 9.33, 6.37], [0.93, 8.14, 10.37], [2.2, 5.99, 9.89], [0.17, 6.08, 4.7], [5.35, 9.45, 9.24], [0.79, 1.7, 1.82], [6.45, 4.01, 9.59], [4.42, 9.95, 6.39], [10.33, 9.78, 1.38], [9.72, 4.23, 4.01], [0.43, 3.92, 8.37], [4.08, 0.27, 10.79], [3.71, 7.65, 7.95], [4.79, 3.88, 2.93], [10.57, 8.89, 3.84], [2.6, 0.91, 6.34], [2.86, 10.37, 8.54], [2.36, 1.93, 9.56], [10.06, 10.12, 9.39], [7.99, 5.33, 0.47], [6.8, 9.28, 5.8], [3.04, 8.59, 0.52], [4.78, 6.44, 2.86], [7.05, 5.2, 2.87], [8.91, 3.75, 9.52], [9.59, 0.35, 3.72], [5.32, 10.03, 3.87], [8.45, 6.33, 5.2], [4.76, 1.98, 7.5], [1.9, 10.85, 3.42], [9.27, 2.83, 2.14], [4.51, 2.07, 4.86], [2.89, 3.52, 6.5], [6.56, 0.78, 9.9], [1.79, 5.75, 7.02], [7.1, 7.51, 1.52], [1.65, 10.41, 10.76], [4.72, 7.68, 4.99], [7.88, 6.05, 8.74], [4.85, 4.91, 8.1], [2.9, 6.32, 4.36], [7.96, 9.33, 7.92], [5.86, 9.8, 0.98], [1.37, 2.41, 4.31], [1.42, 6.4, 1.43], [7.63, 1.18, 6.28], [9.3, 6.43, 2.62], [5.61, 5.13, 5.15], [5.96, 1.44, 2.77], [3.36, 1.76, 2.48], [8.05, 9.6, 2.69]], "Si": [[2.93, 10.3, 6.92], [5.08, 7.92, 8.77], [3.73, 2.15, 6.28], [10.46, 4.17, 9.68], [1.81, 1.54, 3.05], [10.37, 2.24, 1.09], [5.23, 9.19, 5.23], [5.56, 10.56, 10.37], [4.72, 2.3, 3.25], [0.95, 6.51, 10.8], [9.74, 9.86, 2.9], [8.58, 2.46, 5.92], [7.88, 6.13, 1.85], [9.61, 9.47, 7.94], [7.81, 4.93, 9.82], [2.7, 0.43, 9.86], [9.55, 5.87, 4.17], [5.57, 5.16, 3.54], [7.3, 9.08, 1.31], [9.61, 10.37, 0.0]], "Y": [[3.84, 6.38, 0.62], [2.62, 3.95, 8.81], [3.78, 10.18, 2.21], [7.25, 0.4, 4.16], [0.75, 4.07, 5.83], [1.24, 7.44, 3.38], [1.4, 7.63, 7.93], [7.21, 5.67, 6.74], [3.81, 5.95, 6.34], [0.38, 0.24, 5.31], [6.74, 2.05, 8.22]]}}, "density": {"method": "The volume that VASP's r²SCAN+rVV10 gave after the learned potential's quench.", "known_error": "It was 4% from the measured density (root mean square) in 45 oxide glasses and dense films.", "g_per_cm3": 3.36}, "thermal_conductivity": {"method": "Calculated by the harmonic theory of Allen and Feldman, in r²SCAN+rVV10 without spin, by our plane-wave PAW DFT code. That relaxed the cell's atoms again at its volume, to 0.003 eV/Å, and found its force constants by perturbation theory, at 500 eV and Γ. They were interpolated to 4×4×4 wavevectors, with the long-ranged forces of the Born charges. A mode's diffusivity sums its couplings to the others by the heat flux, and we gave that sum's delta function a Gaussian's standard deviation of 1.4 meV, which is four spacings of the lower half of the modes. The modes have Bose–Einstein statistics, and the structure is frozen at every temperature. Anharmonicity, the long free paths of sound waves, any electrons' heat and a film's interfaces are left out.", "known_error": "It usually reads low, and it failed its check on films. For about 55 bulk oxide glasses at room temperature, it gave a median 0.8 of the measured value, and 0.65 to 1.1 for eight in ten. About a quarter of those were measured as diffusivities, which we multiplied by our own heat capacities. For 19 oxide and nitride films the median was 0.8 too, but that range was 0.5 to 1.6, and it predicted the changes between one laboratory's films no better than assuming none. In–Zn and In–Ga–Zn oxides read 0.45 to 0.75, and no oxide of Hf or Zr could be checked. Other temperatures are nearly unchecked, and the cold values can be much lower still, as Si₃N₄'s was at 100 K.", "at_300_k_w_per_m_k": 0.755, "along_x_y_and_z_at_300_k_w_per_m_k": [0.771, 0.746, 0.748], "by_temperature_w_per_m_k": {"100 K": 0.413, "150 K": 0.549, "200 K": 0.641, "250 K": 0.706, "300 K": 0.755, "400 K": 0.822, "500 K": 0.864, "600 K": 0.891}}, "dielectric_response": {"method": "Perturbation theory in r²SCAN+rVV10 by our DFT code, on a shifted 2×2×2 mesh, with the ions' part from the harmonic modes at Γ. One soft mode can dominate that part in a cell.", "known_error": "These weren't themselves checked against measurements. In 356 oxide cells both constants were a median 2% above those of a method in VASP, whose static constant erred by about 25% against measured oxides. That one was 1.6 to 1.8 times too high for five of nine films with much La or Zr, and only 0.4 to 0.6 of the four highest measured constants, those of Nb₂O₅, SrTa₂O₆, LaLuO₃ and a bismuth borate.", "electronic_dielectric_constant": 2.79, "static_dielectric_constant": 7.95, "mean_born_charges_e": {"B": 2.24, "O": -1.83, "Si": 3.29, "Y": 3.61}}, "run_times": ["r²SCAN+rVV10 relaxation, perturbation theory with a field and Allen–Feldman sums in our DFT code (100 atoms): 491 s on 16 vCPUs (AMD EPYC)."]}